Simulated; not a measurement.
{"formula": "CaNiAs2", "space_group": "I4/mmm", "property": "relaxed structure and formation energy", "method": {"name": "r²SCAN", "program": "dft", "known_error": "On compounds other than oxides and halides in our tests, it missed measured formation enthalpies by 0.06 eV per atom and volumes by 1.6% on average. Its competing phases and elements may have used any of our builds. Put on one zero, their energies agreed within 0.13 meV per atom in nine of ten, but about one magnetic run in fifty ended in another state."}, "notes": ["A learned potential took the relaxation's first steps, and DFT finished it. No distortion of lower symmetry was looked for, except any that an order of spins or orbitals brings, so the crystal may be unstable against one.", "The hull is built from a list of measured and predicted phases of these elements, in the same method. Most of those were relaxed by a learned potential and then loosely by DFT, which in a few left the potential's cell as it was.", "In our tests the cohesive energies of 22 transition metals missed by 0.4 eV per atom on average, and a compound carries its elements' errors in proportion.", "The states at the Fermi level are averaged over about 0.1 eV.", "A label such as As1 counts that element's sites, in the structure's order.", "The formation energy is relative to fcc Ca, ferromagnetic fcc Ni and black As (not its usual form)."], "values": {"formation_energy_eV_per_atom": -0.752, "energy_above_hull_meV_per_atom": 49, "cohesive_energy_eV_per_atom": 3.87, "band_gap_eV": 0.0, "states_at_fermi_level_per_eV_per_atom": 0.5, "unenhanced_sommerfeld_coefficient_mJ_per_K2_per_mol_of_atoms": 1.17, "density_g_per_cm3": 5.38, "volume_Å3_per_atom": 19.17, "magnetic_order": "none", "dimensions_of_bonding": 3, "is_polar": false, "nearest_neighbours_Å": {"Ni–As": 2.33, "As–As": 2.8, "Ca–As": 3.04}, "neighbours": {"Ca": "8 As (4 at 3.04 and 4 at 3.11 Å) [1 more As at 3.82 Å]", "Ni": "4 As at 2.33 Å and 4 Ni at 2.80 Å [NiAs₄ tetrahedron, angles 106 to 116°]", "As1": "4 As at 2.80 Å and 4 Ca at 3.04 Å", "As2": "4 Ni at 2.33 Å and 4 Ca at 3.11 Å"}, "shortest_distances_of_other_pairs_Å": {"Ca–Ni": 3.26, "Ca–Ca": 3.96}, "lowest_mixture_of_other_formulas": [{"formula": "CaNi2As2", "space_group": "I4/mmm", "share_of_atoms": 0.417, "formation_energy_eV_per_atom": -0.726, "structure_is_from": "the Materials Project"}, {"formula": "CaAs", "space_group": "P-62m", "share_of_atoms": 0.333, "formation_energy_eV_per_atom": -1.288, "structure_is_from": "the Materials Project"}, {"formula": "NiAs2", "space_group": "Pnnm", "share_of_atoms": 0.25, "formation_energy_eV_per_atom": -0.28, "structure_is_from": "the Materials Project"}], "energy_above_that_mixture_meV_per_atom": 49}, "structure": {"cell": {"a": 3.958, "c": 19.578}, "sites": [["Ca", "4e", 0, 0, 0.118], ["Ni", "4d", 0, 0.5, 0.25], ["As", "4c", 0, 0.5, 0], ["As", "4e", 0, 0, 0.313]], "relaxed_in": "r²SCAN", "before_relaxation": {"source": "a calculated one from the Alexandria database", "space_group": "I4/mmm", "cell": {"a": 4.004, "c": 19.479}, "sites": [["Ca", "4e", 0, 0, 0.1186], ["Ni", "4d", 0, 0.5, 0.25], ["As", "4c", 0, 0.5, 0], ["As", "4e", 0, 0, 0.3141]]}}, "notes_on_the_results": {"notes": ["Through its 8 As, Ca shares faces with 5 Ca, edges with 4 Ni, and corners with 8 Ca and 8 Ni. Through its 4 As, Ni shares edges with 4 Ca and 4 Ni, and corners with 8 Ca and 4 Ni (Ni–As–Ni 116°).", "Another structure of this formula, one from Alexandria in space group Cmcm, lies 11 meV per atom below the crystal. That structure has a formation energy of −0.763 eV per atom and 18.7 Å³ per atom, and is listed with 8 atoms in its primitive cell. On its own mesh of k-points, that structure's gap is zero in r²SCAN.", "No lower state came from starting with parallel or opposed spins."]}, "run_times": {"relaxation_and_ground_state": ["The learned potential PET-OMat, first guess at the structure, which DFT may not use (8 atoms): 8 s on 4 vCPUs (AMD EPYC).", "r²SCAN single point, 9 runs: from 7 s (8 atoms, 243 k-points, light settings) to 19 s (16 atoms, 100 k-points, spin-polarised, light settings) on 4 vCPUs (Intel Xeon), summing to 1.9 min.", "r²SCAN single point, 2 runs (16 atoms, 100 k-points, spin-polarised, light settings): 8 to 11 s each on 16 vCPUs (AMD EPYC).", "r²SCAN relaxation (8 atoms, 256 k-points, 5 steps): 15 s on 4 vCPUs (Intel Xeon).", "r²SCAN relaxation (8 atoms, 675 k-points, 4 steps): 10 s on 16 vCPUs (AMD EPYC).", "r²SCAN single point with band energies (8 atoms, 288 k-points, bands at 157 k-points): 24 s on 4 vCPUs (Intel Xeon).", "Together these used 18 vCPU-minutes."]}}